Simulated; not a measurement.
{"formula": "Tb7RhBr12", "space_group": "R-3", "property": "band gap", "method": {"name": "HSE06, without phonons or spin–orbit coupling", "program": "our DFT code"}, "notes": ["HSE06's band edges were sought on its k-mesh, at points where the ground state's bands lie at or near their edges, and where its own levels pointed to a narrower gap. So a place that symmetry doesn't fix is usually taken from those bands, and is only rough.", "Real 4f levels can lie within the gap, and absorb light below it.", "Coordinates of k are in the reciprocal axes of the conventional cell.", "The remaining notes are on the crystal's structure and ground state.", "Tb is calculated as trivalent, with its 4f electrons held in the core, so their moment and levels are left out. Its PAW file is pslibrary's, regenerated with an added f projector that was set by agreement with VASP."], "structure": {"cell": {"a": 14.581, "c": 10.064}, "sites": [["Tb", "3a", 0, 0, 0], ["Tb", "18f", 0.0455, 0.1673, 0.3505], ["Rh", "3b", 0, 0, 0.5], ["Br", "18f", 0.0187, 0.5877, 0.1612], ["Br", "18f", 0.0495, 0.1798, 0.8434]], "relaxed_in": "r²SCAN+rVV10", "starting_structure": "a calculated one from the Materials Project"}, "values": {"band_gap_eV": 0.47, "gap_type": "indirect, but nearly direct", "valence_top_at": "near k = (0.37, −0.03, 0.18)", "conduction_bottom_at": "near k = (0, 0, 0.4)", "least_direct_gap_eV": 0.48, "least_direct_gap_at": "near k = (0.43, −0.02, 0.33)"}, "ground_state": {"method": "r²SCAN+rVV10", "program": "our DFT code", "energy_above_hull_meV_per_atom": 7, "band_gap_eV": 0.16, "magnetic_order_without_4f_moments": "none"}, "notes_on_the_results": {"notes": ["At their nearest, the two edges' k-points lie 0.22 Å⁻¹ apart."], "on_the_method": {"known_error": "In our tests on 13 compounds of Ru, Rh or Os without moments, to which it gave under 2.3 eV, HSE06's gap was always wider than the measured one, by 0.35 eV on average."}}, "run_times": {"this_property": ["Our DFT code, HSE06 single point with band energies, 3 runs (20 atoms, 3×3×3 k-mesh): from 6.7 min (bands at 6 k-points) to 20 min (bands at 19 k-points) on 16 vCPUs (AMD EPYC), summing to 45 min.", "Our DFT code, HSE06 single point (20 atoms, 3×3×3 k-mesh): 2.3 min on 16 vCPUs (AMD EPYC).", "Together these used 13 vCPU-hours."]}}